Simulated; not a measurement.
{"formula": "MnV(P2O7)2", "space_group": "P1", "property": "effective masses", "method": {"name": "r²SCAN+U without spin–orbit coupling or phonons, as the bare bands' conductivity masses, averaged over each edge's carriers at 300 K", "program": "The DFT code and BoltzTraP2 26.3.1"}, "notes": ["A carrier's mass is the harmonic mean over directions.", "The distance to the next band is the least at one k-point, among the states within 0.1 eV of the edge.", "A density-of-states mass is that of one band with both spins which would hold as many carriers.", "The moments are held in their order, which a real crystal may have lost at 300 K. Another order, even of nearly the same energy, can halve or double a heavy mass.", "Values are capped at 50 mₑ. A heavier mass is only rough, and the interpolation's noise can make it far too light.", "These masses can depend strongly on the U, and with the same U two codes differed by a quarter in one of our tests. Real carriers in such a crystal may hop as small polarons, which are left out.", "Coordinates of k are in the reciprocal axes of the conventional cell.", "The remaining notes are on the crystal's structure and ground state.", "In our tests on oxides, the gap in r²SCAN with a U missed measured ones by 0.5 eV on average, and was about as often too wide as too narrow.", "r²SCAN+U can choose the wrong magnetic order, or give one to a crystal that really has none."], "caution": "Some of these results are doubtful; see the notes after them.", "structure": {"cell": {"a": 4.759, "b": 6.994, "c": 7.987, "alpha": 87.37, "beta": 88.47, "gamma": 73.11}, "sites": [["Mn", "1a", -0.0026, 0.0016, 0.0017], ["V", "1a", 0.4259, 0.544, 0.5021], ["P", "1a", 0.4498, 0.1571, 0.7668], ["P", "1a", 0.6073, 0.765, 0.1802], ["P", "1a", 0.8171, 0.7675, 0.6909], ["P", "1a", 0.9941, 0.3765, 0.2733], ["O", "1a", 0.0558, 0.7126, 0.5534], ["O", "1a", 0.0872, 0.1865, 0.1863], ["O", "1a", 0.1675, 0.1089, 0.811], ["O", "1a", 0.2546, 0.4458, 0.3284], ["O", "1a", 0.3701, 0.8104, 0.0524], ["O", "1a", 0.3796, 0.3482, 0.6524], ["O", "1a", 0.4836, 0.7443, 0.3599], ["O", "1a", 0.603, 0.6417, 0.672], ["O", "1a", 0.6279, 0.1717, 0.9162], ["O", "1a", 0.6363, 0.9933, 0.6412], ["O", "1a", 0.7892, 0.38, 0.4287], ["O", "1a", 0.7975, 0.9033, 0.1836], ["O", "1a", 0.8081, 0.5437, 0.1454], ["O", "1a", 0.9334, 0.7574, 0.8618]], "relaxed_in": "r²SCAN+U (U = 1.7 eV on Mn and 1 eV on V)", "starting_structure": "a calculated one from the Materials Project"}, "values": {"electron_mass_mₑ": 3.7, "electron_masses_by_direction_mₑ": {"along a": 1.3, "at 7° from the normal to the ab plane": 45, "at 9° from the normal to the ac plane": "over 50"}, "electron_density_of_states_mass_mₑ": 5.4, "effective_density_of_conduction_states_at_300_K_per_cm3": 3.1e+20, "conduction_bottom_at": "Γ", "distance_to_the_next_conduction_band_of_its_spin_eV": 0.08, "distance_to_the_conduction_bottom_of_the_other_spin_eV": 0.07, "hole_mass_mₑ": 10, "hole_masses_by_direction_mₑ": {"at 5° from [111]": 4.9, "at 15° from [10−1]": 18, "at 15° from [1−10]": 33}, "hole_density_of_states_mass_mₑ": 7.8, "effective_density_of_valence_states_at_300_K_per_cm3": 5.5e+20, "valence_top_at": "zone-boundary point k = (0, 0, 0.5)", "distance_to_the_next_valence_band_of_its_spin_eV": 0.8, "distance_to_the_valence_top_of_the_other_spin_eV": 0.85}, "ground_state": {"method": "r²SCAN+U", "program": "dft", "energy_above_hull_meV_per_atom": 28, "magnetic_order": "ferromagnetic", "kind_of_order_is_decided_in_this_method": false}, "notes_on_the_results": {"notes": ["Electrons, whose edge lies at Γ: 1.27 mₑ along a, 45.0 at 7° from the normal to the ab plane and 290 at 9° from the normal to the ac plane, with a harmonic mean of 3.69. Their density-of-states mass, that of one band with both spins which would hold as many carriers as all their valleys do, is 5.36 mₑ. At the edge's own wavevector, the next band of its spin lies 0.16 eV higher. Among the states within 0.1 eV of the edge, that vertical distance falls to about 0.08 eV. The other spin's edge lies about 0.07 eV higher.", "The gap of these bands, 0.79 eV, is well under HSE06's, 1.84, but HSE06 can overstate the gaps of such compounds, so either may be the nearer.", "The remaining notes are on the crystal's structure and ground state.", "The magnetic order is undecided, since the lowest states are too close to rank with confidence.", "The gap depends on the order: in r²SCAN+U and on the same k-points, another state, with opposed spins and no net moment, has a gap that is 0.06 eV wider."], "on_the_method": {"known_error": "We have no test on magnets or on bands as narrow as its electrons' and holes', whose masses depend strongly on the functional and the U, and whose real carriers often hop as small polarons."}}, "run_times": {"this_property": ["r²SCAN+U single point with band energies, 6 runs (20 atoms, 192 k-points, spin-polarised): from 43 s (bands at 1 k-point) to 91 s (bands at 320 k-points) on 16 vCPUs (AMD EPYC), summing to 7.4 min.", "BoltzTraP2, band interpolation and Boltzmann transport (20 atoms, 7 bands, 644 irreducible k-points): 9 s on 4 vCPUs (Intel Xeon).", "Together these used 2.0 vCPU-hours."]}}